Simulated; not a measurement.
{"formula": "V2CuAl", "space_group": "P4/mmm", "property": "magnetic ground state among collinear orders", "method": {"name": "r²SCAN", "program": "dft", "known_error": "On metals of V to Ni other than oxides and halides in our tests, it told rightly whether a magnet has a net moment or is an antiferromagnet in 82 of 96, made strong magnets' net moments 14% too large on average, and gave moments to 13 of 22 that have no magnetic order. Its competing phases and elements may have used any of our builds. Put on one zero, their energies agreed within 0.13 meV per atom in nine of ten, but about one magnetic run in fifty ended in another state."}, "notes": ["The moments are spins alone, and a site's is that within a sphere whose radius is about 0.4 of its atom's shortest bond.", "Plain r²SCAN's moments in the antiferromagnetic metals that we tested were about right where the measured ones are large, but 1 to 2 μB too high where those are about 2 μB or less. Plain r²SCAN also gives moments, small or large, to many metals that have no magnetic order."], "caution": "Some of these results are doubtful; see the notes after them.", "structure": {"cell": {"a": 3.6, "c": 4.163}, "sites": [["V", "2e", 0, 0.5, 0.5], ["Cu", "1a", 0, 0, 0], ["Al", "1c", 0.5, 0.5, 0]], "relaxed_in": "r²SCAN", "starting_structure": "a calculated one from the Alexandria database"}, "values": {"magnetic_order": "antiferromagnetic", "kind_of_order_is_decided_in_this_method": true, "net_moment_μB_per_formula_unit": 0.0, "site_moments_μB": {"V": [1.44, -1.44]}, "list_of_orders": [{"order": "the ground state's order (spins opposed in all of the V–V pairs at 2.51 Å and all at 4.16 Å)", "energy_meV_per_magnetic_atom": -108}, {"order": "spins opposed in all of the V–V pairs at 2.51 Å and none at 4.16 Å", "energy_meV_per_magnetic_atom": -62}, {"order": "no moments", "energy_meV_per_magnetic_atom": 0}, {"order": "spins opposed in half of the V–V pairs at 2.51 Å and all at 4.16 Å (0.3 μB on V)", "energy_meV_per_magnetic_atom": 0.2}]}, "ground_state": {"method": "r²SCAN", "program": "dft", "energy_above_hull_meV_per_atom": 17}, "notes_on_the_results": {"notes": ["By their coarse meshes of k-points, the list's energies can be several meV off.", "Spins are opposed in all of the V–V pairs at 2.55 Å and in none at 3.60 Å.", "This is the lowest state found from eight collinear starts. The list's distances and energies, per V, are from rougher runs with fewer k-points, on the structure relaxed from parallel spins. With the two compared states relaxed and with the full k-points, this state lies 129 meV per V below the state without moments."]}}